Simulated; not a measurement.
{"formula": "ScNiSb", "space_group": "P6_3/mmc", "property": "orbital make-up of the electronic states", "method": {"name": "r²SCAN, with Löwdin's projections of the states", "program": "our DFT code", "known_error": "In our tests on 61 crystals, our DFT code and VASP agreed within 0.05 eV on a centre and 1 point on a share nine times in ten, but another choice of orbitals often changes a share by 10 to 60% of itself, and typically moves a centre by 0.1 eV, or by 0.3 for an early metal's d and 0.7 for a metal's p."}, "notes": ["Our DFT code projects the states on free atoms' orbitals, made orthogonal by Löwdin's method, and our own script averages over energy, so counts and shares are approximate.", "A shell's centre is the mean energy of the middle 80% of its filled states, over all its element's atoms, and its marks are the means around their 10% and 90% points. Its count includes its share of the bonds, so a formally empty shell has one too.", "Energies are from the Fermi level, and states are counted down to −12 eV, or −17 for Sc 3d, Sb 5s and Sb 5p. A shell may have gaps between its marks, so its centre is a mean and needn't be a level. Weight in a distant band can pull a mark far out, and the centre too.", "Densities of states are of both spins, and are converged to about 5%, except beside narrow peaks and in dips. Those at the Fermi level are averaged over about 0.1 eV, so beside a steep edge they take in its tail.", "The rest of the states lies in shells that aren't named, such as most elements' outer s, or in no orbital, as between the atoms. Most metals' empty p shells aren't projected on, so their neighbours' counts and shares take in part of that weight.", "The d shell of Sc is wide enough to take in part of the neighbours' states, so its weight in the filled states and at the Fermi level can be too high.", "These states are calculated without spin–orbit coupling, which would split Sb 5p."], "caution": "The crystal's structure or ground state is in some doubt; see the notes after the results.", "values": {"filled_shells": {"Sc 3d": {"electrons_per_atom": 1.9, "centre_eV": -2.17, "lower_mark_eV": -6.2, "upper_mark_eV": -0.4}, "Ni 3d": {"electrons_per_atom": 9.0, "centre_eV": -1.86, "lower_mark_eV": -3.3, "upper_mark_eV": -0.9}, "Sb 5s": {"electrons_per_atom": 1.6, "centre_eV": -10.24, "lower_mark_eV": -11.0, "upper_mark_eV": -7.3}, "Sb 5p": {"electrons_per_atom": 3.9, "centre_eV": -3.56, "lower_mark_eV": -5.4, "upper_mark_eV": -1.0}}, "states_at_the_fermi_level_per_eV_per_atom": 0.54, "mean_states_per_eV_per_atom_in_ranges_from_the_fermi_level": {"−1.5 to 0 eV": 0.98, "−0.3 to 0 eV": 0.51, "0 to 0.3 eV": 0.52, "0 to 1.5 eV": 0.44}, "shares_at_the_fermi_level_percent": {"Ni 3d": 39, "Sc 3d": 34, "Sb 5p": 18, "the rest": 9}, "states_at_the_fermi_level_per_eV_per_atom_of_its_element": {"Sc 3d": 0.55, "Ni 3d": 0.63, "Sb 5s": 0.006, "Sb 5p": 0.29}}, "structure": {"cell": {"a": 4.189, "c": 14.616}, "sites": [["Sc", "2a", 0, 0, 0], ["Sc", "2b", 0, 0, 0.25], ["Ni", "4f", "1/3", "2/3", 0.158], ["Sb", "4f", "1/3", "2/3", 0.6169]], "relaxed_in": "r²SCAN", "starting_structure": "a guess, made by putting other elements into a known structure and scaling its cell"}, "ground_state": {"method": "r²SCAN", "program": "our DFT code", "energy_above_hull_meV_per_atom": 209, "magnetic_order": "none"}, "notes_on_the_results": {"notes": ["Within 1.5 eV of the Fermi level the density of states, per eV and atom and averaged over about 0.1 eV, is highest (1.85) at the lower end of that range. Within 1.5 eV of the Fermi level it is lowest (0.15) at +0.70 eV.", "The remaining notes are on the crystal's structure and ground state.", "The crystal's relaxation moved far from the starting structure.", "The crystal lies 209 meV per atom above another structure of this formula, one from the Materials Project in space group F-43m."]}, "run_times": {"this_property": ["Our DFT code, r²SCAN single point with density of states (12 atoms, 300 k-points, 1,620-point k-mesh for the density of states): 21 s on 16 vCPUs (Intel Xeon)."]}}